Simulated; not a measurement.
{"formula": "Zn5TeSe4", "space_group": "R3m", "property": "Seebeck coefficient against doping and temperature", "of": {"carriers": "holes"}, "method": {"name": "Boltzmann equation at a constant relaxation time, on r²SCAN's bands with spin–orbit coupling", "program": "The DFT code and BoltzTraP2 26.3.1", "known_error": "In our tests on 18 doped crystals with gaps under 1 eV in r²SCAN, it missed 76 measured coefficients by 24 μV/K in the median, and nine in ten by under 100. Our checks add no k-points between the lines that a note describes, so a value can occasionally be off by several times what they show, above all where many bands cross near an edge, as in a supercell."}, "notes": ["Each mass is that of one parabolic band with as many holes and the same conductivity or Seebeck coefficient. Those are of the holes alone, and count the undoped crystal's own among them.", "While one sign of carrier conducts, the coefficient depends on how the relaxation time changes with energy, and not on its length. The second set of values has scattering in proportion to the density of states, which in doped crystals missed measurements by more, nearly always falling short, and sometimes had the wrong sign.", "The highest power factor is sought among the dopings of 10¹⁷ to 10²¹ per cm³ that give the coefficient the carriers' own sign, and leave the Fermi level within 0.5 eV of the gap.", "Doping only moves the Fermi level in the static crystal's bands, which is crude at 10²¹ per cm³. Phonon drag and polarons are left out, and whether the crystal can be so doped or so heated isn't calculated.", "The remaining notes are on the crystal's structure and ground state.", "With spin–orbit coupling a gap in r²SCAN is usually too narrow, so it needn't be nearer the real one than the gap without."], "caution": "Some of these results are doubtful; see the notes after them.", "values": {"net_doping_per_cm3": [1e+18, 1e+19, 1e+20, 1e+21], "seebeck_coefficient_microvolt_per_K": {"300 K": [395, 198, 39, null], "600 K": [457, 260, 81, null], "900 K": [395, 301, 119, null]}, "seebeck_coefficient_with_scattering_by_density_of_states_microvolt_per_K": {"300 K": [383, 185, 19, null], "600 K": [434, 238, 50, null], "900 K": [86, 265, 79, null]}, "seebeck_coefficient_by_axis_microvolt_per_K": {"a": {"300 K": [395, 198, 39, null], "600 K": [457, 260, 81, null], "900 K": [427, 301, 119, null]}, "c": {"300 K": [459, 255, 29, null], "600 K": [195, 284, 89, null], "900 K": [-653, -108, 211, null]}}, "conductivity_over_relaxation_time_1e18_per_ohm_m_s": {"300 K": [0.079, 0.77, 5.6, null], "600 K": [0.068, 0.66, 5.1, null], "900 K": [0.066, 0.57, 4.7, null]}, "conductivity_over_relaxation_time_by_axis_1e18_per_ohm_m_s": {"a": {"300 K": [0.12, 1.2, 8.4, null], "600 K": [0.1, 0.99, 7.7, null], "900 K": [0.095, 0.85, 7.0, null]}, "c": {"300 K": [6.8e-05, 0.00077, 0.0092, null], "600 K": [0.0001, 0.00086, 0.0078, null], "900 K": [0.0057, 0.0014, 0.0086, null]}}, "undoped_seebeck_coefficient_microvolt_per_K": {"600 K": -314, "900 K": -239}, "undoped_seebeck_coefficient_with_scattering_by_density_of_states_microvolt_per_K": {"600 K": -586, "900 K": -404}, "undoped_seebeck_coefficient_by_axis_microvolt_per_K": {"a": {"600 K": -182, "900 K": -145}, "c": {"600 K": -714, "900 K": -521}}, "undoped_conductivity_over_relaxation_time_1e18_per_ohm_m_s": {"600 K": 0.0026, "900 K": 0.043}, "undoped_conductivity_over_relaxation_time_by_axis_1e18_per_ohm_m_s": {"a": {"600 K": 0.003, "900 K": 0.048}, "c": {"600 K": 0.0019, "900 K": 0.032}}, "undoped_carriers_of_each_sign_per_cm3": {"600 K": 9900000000000000.0, "900 K": 1.8e+17}, "fermi_level_below_the_valence_band_top_eV": {"300 K": [-0.07, 0.0, 0.15, null], "600 K": [-0.18, -0.05, 0.14, null], "900 K": [-0.3, -0.12, 0.12, null]}, "conductivity_mass_in_electron_masses": {"300 K": [0.35, 0.36, 0.5, null], "600 K": [0.42, 0.43, 0.55, null], "900 K": [0.49, 0.5, 0.6, null]}, "seebeck_mass_in_electron_masses": {"300 K": [0.46, 0.44, 0.28, null], "600 K": [0.38, 0.37, 0.3, null], "900 K": [0.35, 0.35, 0.32, null]}, "highest_power_factor_over_relaxation_time_1e10_W_per_m_K2_s": {"300 K": 3.1, "600 K": 5.3, "900 K": 7.4}, "doping_at_that_power_factor_per_cm3": {"300 K": 1e+19, "600 K": 3e+19, "900 K": 5e+19}, "seebeck_coefficient_at_that_power_factor_microvolt_per_K": {"300 K": 172, "600 K": 177, "900 K": 175}, "gap_of_these_bands_eV": 0.72}, "structure": {"cell": {"a": 4.072, "c": 49.845}, "sites": [["Zn", "3a", 0, 0, 0], ["Zn", "3a", 0, 0, 0.1946], ["Zn", "3a", 0, 0, 0.398], ["Zn", "3a", 0, 0, 0.593], ["Zn", "3a", 0, 0, 0.7963], ["Te", "3a", 0, 0, 0.6459], ["Se", "3a", 0, 0, 0.049], ["Se", "3a", 0, 0, 0.2439], ["Se", "3a", 0, 0, 0.4473], ["Se", "3a", 0, 0, 0.8456]], "relaxed_in": "r²SCAN", "starting_structure": "a calculated one from the Alexandria database"}, "ground_state": {"method": "r²SCAN", "program": "dft", "energy_above_hull_meV_per_atom": 20, "magnetic_order": "none"}, "notes_on_the_results": {"notes": ["The undoped crystal's own electrons and holes change the coefficient by 10 μV/K or more up to 10¹⁸ per cm³ at 900 K, and the second set's often at heavier doping and lower temperature too. Those values hang on the gap, and on giving electrons and holes the same relaxation time. r²SCAN usually makes a gap too narrow. HSE06 gives these bands a gap of 1.17 eV.", "The bands have a gap of 0.72 eV, against a gap of 0.98 eV without spin–orbit coupling.", "The sums count the calculated bands' states within 1.2 eV of the band edges, with BoltzTraP2's limit on the Fermi function's argument (fd._FD_XMAX) set to 60. For the second set, our script finds the mean squared velocity at each energy in bins of 0.005 meV, on up to eight randomly shifted k-meshes.", "BoltzTraP2 interpolated the bands from 312 k-points that symmetry leaves distinct, and misses further points near the edges by about 1 meV. The crystal's lattice planes lie up to 16.6 Å apart, so each k-point near a band edge was put on a line of 16 across the zone, at right angles to those planes. As a check, the sums were repeated with lines of half as many, and with a Fourier series that is smoother from one line to the next, each time with other random shifts. That changes the given tables of Seebeck coefficients and conductivities by 2% or less, with a coefficient's size taken as at least 86 μV/K and at most 500.", "The undoped values hang on the gap, and the coefficient above all on the assumption that electrons and holes have the same relaxation time. At 600 K they hold only for a perfect crystal, since a real one's defects can outnumber so few carriers. At 300 K so few carriers cross the gap that they aren't given.", "A null Seebeck coefficient at one doping is where the Fermi level would lie over 0.5 eV beyond the gap, which wasn't calculated.", "The values without an axis are for grains of all orientations side by side. It can conduct under 5% as well along c as it does at best, so the coefficient there is of little use, and a few carriers of the other sign can set it.", "The remaining notes are on the crystal's structure and ground state.", "Without spin–orbit coupling, a narrow gap in r²SCAN of a compound of Sb, Te, Hg or Tl can be too wide as well as too narrow."]}, "run_times": {"this_property": ["r²SCAN+SOC single point with band energies, 4 runs (10 atoms, 100 k-points): from 12 s (bands at 3 k-points) to 24 s (bands at 36 k-points) on 16 vCPUs (AMD EPYC), summing to 77 s.", "r²SCAN+SOC single point with band energies, 2 runs (10 atoms, 100 k-points, bands at 126 k-points): 6.7 to 6.8 min each on 4 vCPUs (Intel Xeon).", "BoltzTraP2, band interpolation and Boltzmann transport, 3 runs (10 atoms, 16 bands): from 25 s (168 irreducible k-points) to 26 s (312 irreducible k-points) on 4 vCPUs (AMD EPYC), summing to 77 s.", "Together these used 79 vCPU-minutes."]}}